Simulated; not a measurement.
{"material": "amorphous Si₇₂Sr₂₈ oxide", "family": "silicate, aluminate and oxynitride glasses", "design": {"Al": 0, "Mg": 0, "Sr": 28, "La": 0, "Y": 0, "Sc": 0, "Ta": 0, "Ti": 0, "nitrogen": 0}, "nominal_atomic_percent": {"Si": 26.47, "Sr": 10.29, "O": 63.23}, "method": "A learned potential (a NEP fitted to r²SCAN) cooled 16 melts of about 400 atoms from 3920 K at 7 K/ps in LAMMPS. Anions were kept from pairing in the melts, and any percentage of N in the name is of the anions. The densities and neighbours are the potential's, at 300 K, over the 16 that stayed amorphous. The mean coordination counts the anions around a cation, which lie within 2.1 Å of Si and 3.3 Å of Sr. The neighbours are counted in the same way. The rest are means over small cells, which the potential quenched faster. r²SCAN in the DFT code relaxed the atoms without spin, in a cell whose volume the potential had set, and HSE06 was run on the result. A gap lies between a cell's highest filled and lowest empty levels at Γ, so tail and defect states count. The formation energy is from the elements' crystals and O₂ and N₂ molecules, with no correction. The quench is many orders of magnitude faster than any real melt's, and the glass has no hydrogen or pores, so a deposited film may be denser or lighter. This composition may crystallise or unmix when it is really melted.", "check_against_measurements": {"summary": "This method's density was compared with 56 measurements on bulk silicate, aluminate and oxynitride glasses, of which 23 were new after the potential's last refit. It was 4% low on average and 11% low at worst, in the only glass with Ta, and a change between two glasses was off by 3.7% (root mean square). Only one glass had Ti, and every one with nitrogen also had Mg, Sr, Sc, Y or La. The number density is the same quantity over the known mean mass, so it has the same errors. No deposited film was compared, and nor was any gap, formation energy or coordination number.", "properties": {"density": {"bar": "met", "least_change_taken_as_resolved": "8%"}, "number density": {"bar": "met", "least_change_taken_as_resolved": "8%"}}}, "density_g_per_cm3": {"mean": 2.903, "standard_error": 0.013}, "atoms_per_nm3": {"mean": 65.812, "standard_error": 0.287}, "mean_coordination": {"mean": 4.747, "standard_error": 0.011}, "formation_energy_ev_per_atom": {"mean": -3.035, "standard_error": 0.004}, "r2scan_gap_ev": {"mean": 4.315, "standard_error": 0.11}, "hse06_gap_ev": {"mean": 5.37, "standard_error": 0.106}, "each_glass_density_g_per_cm3": [2.872, 2.981, 2.935, 2.894, 2.882, 2.936, 2.919, 2.829, 2.926, 2.838, 2.88, 2.822, 2.937, 2.868, 2.993, 2.941], "neighbours": {"Si": {"O": {"number": 4.006, "distance_angstrom": 1.632}}, "Sr": {"O": {"number": 6.653, "distance_angstrom": 2.669}}}, "small_cells": {"asked": 6, "relaxed": 6, "with_hse06": 6, "whose_relaxation_ended_early": 0, "with_crystalline_order": 0}, "run_times": ["a learned potential's quench at 7 K/ps in LAMMPS, 4 melts to a run, 4 runs (400 atoms): 3,514 to 3,549 s each on 4 vCPUs (AMD EPYC).", "a learned potential's quench of 6 small cells in LAMMPS (79 atoms): 183 s on 4 vCPUs (AMD EPYC).", "r²SCAN relaxation, 6 runs (79 to 81 atoms): 33 to 66 s each on 16 vCPUs (AMD EPYC).", "r²SCAN single point, 6 runs (79 to 81 atoms): 9 to 24 s each on 16 vCPUs (AMD EPYC, Intel Xeon).", "HSE06 single point, 6 runs (79 to 81 atoms): 21 to 32 s each on 16 vCPUs (AMD EPYC)."]}